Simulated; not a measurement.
{"formula": "Sc3MgO", "space_group": "Pm-3m", "property": "shifts of the vibrations at Γ with pressure", "method": {"name": "harmonic modes at Γ, from force constants by perturbation theory in r²SCAN, in cells with 2% less and more volume, with the shape and atoms relaxed", "program": "The DFT code, with our own scripts for the modes and their slopes", "known_error": "In our only test on a metal, Sb, the slope was nearly twice the measured one, while in 14 insulators without moments, half of 62 measured slopes, all under 10 cm⁻¹ per GPa, were met within 0.4."}, "notes": ["A Grüneisen parameter is −d ln ν/d ln V, and a slope is that times the frequency over the bulk modulus, both at zero pressure and 0 K.", "In our tests on 20 non-magnetic metals in r²SCAN, 1.5 times the k-points along each axis changed the highest line's Grüneisen parameter by 3% or less in 18, and by 10 and 14% in the other two.", "In our tests, two codes' Grüneisen parameters differed by up to 0.15 for lines above 170 cm⁻¹, and mostly by up to 0.4 for those from 90 to 150, and none under 90 was compared.", "The k-points can move a metal's low modes far: in our tests a denser mesh raised one by half in one metal, and made a large imaginary one real in another."], "caution": "Some of these results are doubtful; see the notes after them.", "structure": {"cell": {"a": 4.479}, "sites": [["Sc", "3c", 0, 0.5, 0.5], ["Mg", "1a", 0, 0, 0], ["O", "1b", 0.5, 0.5, 0.5]], "relaxed_in": "r²SCAN", "starting_structure": "a calculated one, made by putting other elements into a structure from the Materials Project or the Crystallography Open Database and relaxing it with the learned potential PET-OMat"}, "values": {"highest_mode_slope_cm-1_per_GPa": 10.5, "highest_mode_gruneisen_parameter": 2.3, "least_gruneisen_parameter_of_modes_from_50_cm-1": 0.53, "modes": [{"frequency_cm-1": 208, "symmetry": "T2u", "allowed_in": "neither Raman nor infrared", "gruneisen_parameter": 0.53, "slope_cm-1_per_GPa": 1.2, "kinetic_energy_and_motion": "Sc 100%"}, {"frequency_cm-1": 254, "symmetry": "T1u", "allowed_in": "infrared", "gruneisen_parameter": 0.99, "slope_cm-1_per_GPa": 2.8, "kinetic_energy_and_motion": "Sc 59%, Mg 37%"}, {"frequency_cm-1": 271, "symmetry": "T1u", "allowed_in": "infrared", "gruneisen_parameter": 1.49, "slope_cm-1_per_GPa": 4.5, "kinetic_energy_and_motion": "Sc 50%, Mg 47%"}, {"frequency_cm-1": 412, "symmetry": "T1u", "allowed_in": "infrared", "gruneisen_parameter": 2.3, "slope_cm-1_per_GPa": 10.5, "kinetic_energy_and_motion": "O 84%; stretches Sc–O"}], "bulk_modulus_GPa": 90}, "ground_state": {"method": "r²SCAN", "program": "dft", "energy_above_hull_meV_per_atom": 0, "magnetic_order": "none"}, "notes_on_the_results": {"notes": ["If it's really a metal, free electrons largely hide the infrared lines.", "A separate calculation of its harmonic spectrum, by frozen waves, found no imaginary mode at its own wavevectors."]}, "run_times": {"this_property": ["r²SCAN relaxation in a fixed cell, 3 runs (5 atoms, 11×11×11 k-mesh, 1 step): 8 s each on 4 vCPUs, summing to 24 s.", "r²SCAN DFPT Γ-point phonons with their ground state, 3 runs (5 atoms, 11×11×11 k-mesh): 55 s to 3.0 min each on 16 vCPUs, summing to 6.2 min.", "Together these used 1.7 vCPU-hours."]}}